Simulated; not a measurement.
{"formula": "CdZnTeSe", "space_group": "R3m", "property": "a calculation that gave no result", "of": {"calculation": "a switching path"}, "method": {"name": "a switching path, for the crystal as relaxed in r²SCAN+rVV10", "program": "The DFT code for the ground state"}, "notes": ["The remaining notes are on the crystal's structure and ground state.", "Without spin–orbit coupling, a narrow gap in r²SCAN+rVV10 of a compound of Sb, Te, Hg or Tl can be too wide as well as too narrow.", "With spin–orbit coupling a gap in r²SCAN+rVV10 is usually too narrow, so it needn't be nearer the real one than the gap without."], "structure": {"cell": {"a": 4.308, "c": 21.078}, "sites": [["Cd", "3a", 0, 0, 0], ["Zn", "3a", 0, 0, 0.4918], ["Te", "3a", 0, 0, 0.8666], ["Se", "3a", 0, 0, 0.3761]], "relaxed_in": "r²SCAN+rVV10", "starting_structure": "a calculated one from the Alexandria database"}, "ground_state": {"method": "r²SCAN+rVV10", "program": "dft", "energy_above_hull_meV_per_atom": 32, "magnetic_order": "none"}, "notes_on_the_results": {"notes": ["The polarisation would be the change from a reference, a non-polar structure halfway to the reversed crystal, and each one that DFT was given couldn't be relaxed, or changed too far as it relaxed. The search found only far references, which take a large shear, or a shift of over 1.2 Å for some atom or 0.56 Å as a root mean square. A real crystal may well not switch by so long a route."]}, "run_times": {"this_calculation": ["r²SCAN+rVV10 relaxation, 2 runs (4 atoms): 22 s (392 k-points, 5 steps) and 25 s (81 k-points, 13 steps) on 4 vCPUs (AMD EPYC).", "r²SCAN+rVV10 relaxation (4 atoms, 2,268 k-points, 5 steps): 19 s on 16 vCPUs (AMD EPYC).", "Together these used 8.2 vCPU-minutes."]}}